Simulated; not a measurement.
{"formula": "RbAgFe2Br8", "space_group": "P-3", "property": "refractive index and optical absorption", "method": {"name": "r²SCAN+U+rVV10 by independent particles, moved to HSE06's gap, without excitons, local fields, phonons or spin–orbit coupling", "program": "dft", "known_error": "We have no test on magnets, and in our tests on 54 other crystals with direct gaps over 1.2 eV, it missed the refractive index measured below the gap by 3% on average."}, "notes": ["In a magnet one shift for all transitions is crude, and those within an ion's own shell, which colour many such crystals, are missing.", "The onsets share the error of HSE06's gap. In our tests on 44 magnetic insulators of 3d metals, HSE06 missed the measured gap, mostly an edge of absorption, by 0.7 eV on average, and was usually too wide.", "The remaining notes are on the crystal's structure and ground state.", "In our tests on five chlorides and bromides, the gap in r²SCAN with a U was up to 1.5 eV too narrow.", "r²SCAN+U+rVV10 can choose the wrong magnetic order, or give one to a crystal that really has none."], "caution": "Some of these results are doubtful; see the notes after them.", "structure": {"cell": {"a": 6.692, "c": 9.559}, "sites": [["Rb", "1a", 0, 0, 0], ["Ag", "1b", 0, 0, 0.5], ["Fe", "2d", "1/3", "2/3", 0.2506], ["Br", "2d", "1/3", "2/3", 0.0049], ["Br", "6g", -0.0065, 0.3327, 0.323]], "relaxed_in": "r²SCAN+U+rVV10 (U = 2.5 eV on Fe)", "starting_structure": "a calculated one from the Alexandria database"}, "values": {"refractive_index_at_long_wavelengths": 2.03, "electronic_permittivity": 4.13, "refractive_index_at_589_nm": 2.27, "refractive_index_at_589_nm_by_polarisation": {"across c": 2.29, "along c": 2.22}, "birefringence_at_long_wavelengths": 0.027, "birefringence_at_589_nm": 0.085, "abbe_number": null, "onset_of_direct_absorption_at_1_per_μm_eV": 2.45, "onset_above_band_gap_eV": 0.0, "onset_of_direct_absorption_at_10_per_μm_eV": 2.57, "direct_absorption_at_589_nm_per_μm": 0, "efficiency_of_an_ideal_solar_cell_0.5_μm_thick_by_direct_absorption_percent": 13.0}, "ground_state": {"method": "r²SCAN+U+rVV10", "program": "dft", "energy_above_hull_meV_per_atom": 9, "magnetic_order": "antiferromagnetic"}, "notes_on_the_results": {"notes": ["Every transition is moved up by 0.82 eV, which makes the least direct gap 2.45 eV, as in HSE06. That is also its band gap.", "The transition across r²SCAN+U+rVV10's least direct gap is weak: its Kane energy 2|p|²/m is 0.06 eV, as a mean over polarisations (0.09 across c and 0.00 along c). That is summed over the 2 transitions within about 0.03 eV of the lowest. No transition at that point up to 3.0 eV higher has a mean Kane energy of 1 eV.", "The polarisations' onsets lie close together: their spread, from where one reaches 1 per μm to where all do, is 0.07 eV.", "Up to 9 eV, the mean ε₂, smoothed by 0.1 eV, has 5 peaks, of which the lowest in energy and the most prominent are 4.7 at 2.8 eV, 3.4 at 3.7 eV, 1.1 at 6.0 eV and 2.8 at 6.7 eV.", "The mean index rises by 0.5975 from 656 to 486 nm, for an Abbe number of 2.1, which doesn't count, since the crystal absorbs at or near those wavelengths.", "Sunlight (AM1.5G) offers 6.9 mA/cm² above the band gap of 2.45 eV, of which a film 500 nm thick on a mirror, with no reflection at its front, absorbs 6.6. With only the radiative loss of a perfect absorber with that gap, a film's efficiency would be 13.0%.", "The order of its spins splits polarisations that the given structure makes alike, so the spread of the onsets is unsure, and the birefringence may owe something to that order."]}, "run_times": {"this_property": ["HSE06 single point with band energies (24 atoms, 12 k-points, bands at 7 k-points, spin-polarised): 86 s on 32 vCPUs (Intel Xeon).", "r²SCAN+U+rVV10 single point with independent-particle optics (24 atoms, 72 k-points, 265 bands, k·p interpolation between the k-points, spin-polarised): 2.0 min on 16 vCPUs (AMD EPYC).", "r²SCAN+U+rVV10 single point with independent-particle optics (24 atoms, 72 k-points, 1 k-point for the optics, 66 empty bands, spin-polarised): 98 s on 16 vCPUs (Intel Xeon).", "Together these used 1.7 vCPU-hours."]}}